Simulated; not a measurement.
{"formula": "CsBa2SnS4Cl", "space_group": "P2_1/c", "property": "relaxed structure and ground state", "method": {"name": "SCAN", "program": "VASP 6.6.1", "in_general": "The crystal is relaxed with density functional theory in VASP, a plane-wave PAW code, using SCAN, a meta-GGA functional, with spin. DFT starts from a learned potential's guess (PET-MAD or PET-OMat) where that lies near the starting structure, and from the starting structure too where the guess goes far. A few collinear magnetic orders are tried wherever a moment survives, and the relaxation keeps the starting symmetry unless such an order lowers it. All this is at 0 K, for perfectly ordered crystals, without zero-point energy, spin–orbit coupling, a Hubbard U or long-range dispersion forces. VASP gives the energies, forces and stresses, and our own optimiser moves the atoms and the cell, with the stress corrected for the finite cutoff."}, "structure": {"cell": {"a": 10.027, "b": 8.885, "c": 12.645, "beta": 90.9}, "sites": [["Cs", "4e", 0.0222, 0.0855, 0.3278], ["Ba", "4e", 0.2483, 0.6027, 0.477], ["Ba", "4e", 0.4794, 0.0941, 0.3214], ["Sn", "4e", 0.2581, 0.1879, 0.5992], ["S", "4e", 0.0617, 0.1748, 0.0582], ["S", "4e", 0.282, 0.1265, 0.7832], ["S", "4e", 0.2837, 0.5372, 0.9993], ["S", "4e", 0.4452, 0.1577, 0.0628], ["Cl", "4e", 0.2848, 0.671, 0.7254]], "relaxed_in": "SCAN", "starting_structure": "a measured one from the Crystallography Open Database", "before_relaxation": {"space_group": "P2_1/c", "cell": {"a": 9.946, "b": 8.793, "c": 12.532, "beta": 90.75}, "sites": [["Cs", "4e", 0.0214, 0.0842, 0.3283], ["Ba", "4e", 0.2477, 0.602, 0.4766], ["Ba", "4e", 0.4796, 0.0921, 0.3224], ["Sn", "4e", 0.2576, 0.1886, 0.5996], ["S", "4e", 0.0596, 0.1749, 0.0592], ["S", "4e", 0.2813, 0.1278, 0.7847], ["S", "4e", 0.2826, 0.5386, 0.9997], ["S", "4e", 0.4465, 0.1598, 0.0626], ["Cl", "4e", 0.2836, 0.6718, 0.726]]}}, "values": {"volume_Å3_per_atom": 31.29, "density_g_per_cm3": 4.07, "formation_energy_eV_per_atom": -1.826, "band_gap_eV": 3.1, "least_direct_gap_eV": 3.1, "magnetic_order": "none"}, "measured": ["Measured at 153 K: a = 9.946 Å, b = 8.793 Å, c = 12.532 Å and β = 90.75° (Li et al., Journal of Solid State Chemistry, 2015; COD 1561913). The relaxed volume is 2.8% larger. In the measured cell, the relaxed fractional coordinates put every atom within 0.03 Å of its measured place."], "notes_on_the_results": {"notes": ["Relaxed CsBa₂SnS₄Cl: space group P2_1/c, 36 atoms in the primitive cell, 31.29 Å³ per atom, 4.07 g/cm³", "Neighbours: Cs has 7 S at 3.53 to 4.02 Å, 2 Cl at 3.73 and 3.81 Å and 1 Sn at 3.84 Å. Ba1 has 6 S at 3.16 to 3.27 Å and 2 Cl at 3.22 and 3.79 Å. Ba2 has 6 S (5 at 3.21 to 3.38 and 1 at 3.79 Å), 2 Cl at 3.21 and 3.28 Å and 1 Sn at 3.76 Å [1 more S at 4.21 Å]. Sn has 4 S (1 at 2.37, 2 at 2.38 and 1 at 2.40 Å) [SnS₄ tetrahedron, angles 105 to 114°]. S1 has 1 Sn at 2.37 Å, 2 Ba at 3.20 and 3.27 Å and 3 Cs (1 at 3.53, 1 at 3.63 and 1 at 4.02 Å). S2 and S3 have 1 Sn at 2.38 to 2.40 Å, 3 Ba at 3.21 to 3.38 Å and 2 Cs at 3.55 to 3.83 Å. S4 has 1 Sn at 2.38 Å and 4 Ba (3 at 3.16 to 3.33 and 1 at 3.79 Å). Cl has 4 Ba (3 at 3.21 to 3.28 and 1 at 3.79 Å) and 2 Cs at 3.73 and 3.81 Å.", "Formation energy: −1.826 eV per atom, from bcc Cs (space group Im-3m), bcc Ba (space group Im-3m), grey Sn (space group Fd-3m), orthorhombic S₈ (space group Fddd) and Cl₂ molecules.", "Magnetism: no moments survive from a start with parallel spins.", "Band gap (SCAN): 3.10 eV, direct, at Γ."]}, "run_times": {"this_calculation": ["The learned potential PET-MAD, first guess at the structure, which DFT may not use (36 atoms): 11 s on 4 vCPUs (Intel Xeon).", "VASP, SCAN single point, 2 runs (36 atoms): 10 min (4 k-points, spin-polarised, light settings) and 30 min (24 k-points) on 16 vCPUs (Intel Xeon).", "The learned potential PET-OMat, finite-difference Hessian to precondition DFT's relaxation (36 atoms): 10 s on 4 vCPUs (Intel Xeon).", "VASP, SCAN relaxation (36 atoms, 4 k-points, 4 steps): 39 min on 16 vCPUs (Intel Xeon).", "VASP, SCAN single point with band energies (36 atoms, 12 k-points, bands at 62 k-points): 68 min on 16 vCPUs (AMD EPYC).", "Together these used 39 vCPU-hours."]}}